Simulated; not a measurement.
{"formula": "SrIr2PdGa4", "space_group": "R-3m", "property": "optical response and colour of a metal", "method": {"name": "r²SCAN", "program": "dft", "known_error": "In our tests on 21 metals, its reflectance near 633 nm missed the measured one by 4 percentage points in the median, but by 19 to 28 in copper, TiN and AuAl₂, and in an earlier test by 38 in VN."}, "notes": ["The spectrum is that of independent particles, without local fields or spin–orbit coupling. The free electrons' damping isn't calculated, but taken as 0.1 eV. The transitions between bands are smeared by 0.1 eV, and their lifetimes, which would smooth peaks and dips, are left out.", "A reflectance is a flat surface's at normal incidence, and the colour is that of its mirror reflection in daylight. They and ε are means over polarisations. The film is free-standing and has that mean ε, and the sunlight is AM1.5G. The sphere is far smaller than the wavelength, and a value for a range is a mean over photon energy.", "The lowest plasmon is taken as the first energy at which ε₁ rises through zero with an ε₂ under 2, or under 5 if that zero is sharp. The strongest peak of energy loss can lie far higher. Over 8 eV ε₁ often grazes zero, so the plasmon can be many eV wide, and another zero could have counted. Its energy hasn't been tested against measurement."], "values": {"unscreened_plasma_energy_of_free_electrons_eV": 4.66, "least_unscreened_plasma_energy_over_polarisations_eV": 1.97, "polarisation_of_plasmon_and_onset": "across c", "lowest_plasmon_eV": 14.53, "interband_onset_eV": null, "reflectance_percent": {"450 nm": 46, "550 nm": 57, "633 nm": 62, "650 nm": 63}, "permittivity_at_633_nm": {"ε1": -8.2, "ε2": 17}, "interband_ε2": {"0.5 eV": 53, "0.75 eV": 27, "1 eV": 27, "1.25 eV": 23, "1.5 eV": 25, "2 eV": 16, "3 eV": 8.9, "5 eV": 5.2}, "plasmonic_quality_−ε1/ε2_at_633_nm": 0.48, "colour_CIELAB": {"L*": 80, "a*": 1, "b*": 10, "C*": 11}, "sunlight_absorbed_by_an_opaque_piece_percent": 41, "daylight_through_a_10_nm_film_percent": 32, "width_of_hyperbolic_range_eV": 0.0, "absorption_of_a_small_sphere_in_water_um2_per_um3": {"400 to 700 nm": 22, "700 to 1350 nm": 4.9}, "mean_interband_ε2_from_800_to_2500_nm": 28}, "structure": {"cell": {"a": 4.253, "c": 27.714}, "sites": [["Sr", "3a", 0, 0, 0], ["Ir", "6c", 0, 0, 0.2281], ["Pd", "3b", 0, 0, 0.5], ["Ga", "6c", 0, 0, 0.1319], ["Ga", "6c", 0, 0, 0.4066]], "relaxed_in": "r²SCAN", "starting_structure": "a calculated one from the Alexandria database"}, "ground_state": {"method": "r²SCAN", "program": "dft", "energy_above_hull_meV_per_atom": 95, "magnetic_order": "none"}, "notes_on_the_results": {"notes": ["The free electrons' plasma energy is 4.66 eV (5.5 across c and 2.0 along c). The plasmon is given for light polarised across c, where the crystal conducts best. That polarisation's ε₁ first rises through zero at 4.69 eV, but with an ε₂ of 5.3 that is too damped to count as a plasmon. The lowest zero that is sharp, or has little loss, is the plasmon at 14.53 eV.", "Up to 8 eV, the mean ε₂ of the transitions between bands has a local peak of 8.9 at 7.4 eV. For light polarised across c, the ε₂ of the transitions between bands is already over 1 at 0.3 eV, the lowest energy that is looked at, so no onset is given. A clear window, in which it stays under 1 just above the plasmon, is looked for only where the plasmon lies under 5 eV.", "At 633 nm, depending on the polarisation, it reflects 64% across c and 59% along c, a contrast of 6 points by the unrounded values.", "Between 0.5 and 5 eV, a small sphere of it in water absorbs with its most prominent peak at 4.80 eV, where its cross-section for each volume is 61 μm² per μm³ and ε is 0.27 + 5.0i for the polarisation that absorbs most. The sphere's plasmon needs ε₁ near −3.5 and a small ε₂.", "From 2.62 eV to 4.69 eV, ε₁ is negative for one polarisation and positive for another, and that is the widest of several such stretches. But to count as hyperbolic it has to be larger in size than ε₂ in both, and no such range is 0.05 eV wide. Within that stretch it comes nearest at 3.76 eV, where ε is −2.1 + 7.0i across c and 2.4 + 7.6i along c."]}, "run_times": {"this_property": ["r²SCAN single point with independent-particle optics (8 atoms, 400 k-points, 121 bands, k·p interpolation between the k-points): 35 s on 4 vCPUs (AMD EPYC)."]}}